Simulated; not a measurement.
{"property": "migration barrier of a dopant or an impurity", "host": "YOF", "host_structure": "rhombohedral", "guest": "C", "defect": "interstitial C", "charge": 4, "unpaired_electrons": 0, "choice_of_charge": "A rough first look in r²SCAN tried the charges +4, +2, 0 and −2. This one was taken as the lowest of those over part of the gap. It needn't be the stable one at a given Fermi level.", "definition": "The highest point of the lowest path that was found on which the guest can travel without end in at least one direction, counted from the defect's lowest form (a form is a relaxed local minimum), at a fixed charge and spin. As for diffusion in equilibrium, the path needn't pass through that form, though a guest that starts there has to get out of it first. The guest may take a host atom's site while that atom stays beside it (within 3.3 Å for the lowest form, unless the path has a lower one, and about 4.7 Å on the way, or 0.3 Å more in the larger cell). It leaves out the energy to form the defect, and any trapping at others.", "method": "Plane-wave PAW DFT in our DFT code, on the host's r²SCAN lattice, with the supercell fixed and all atoms free. Forms were relaxed from many starts and joined by climbing-image elastic bands, in r²SCAN at 420 eV, in 96 sites with one mean-value k-point. The search then went on from its low forms and hops in 288 sites with the Γ point. In all it took 206 relaxations and 173 bands in r²SCAN. r²SCAN's barrier is from single points on the deciding structures, at 520 eV with one mean-value k-point. HSE06's adds to each of those the change from r²SCAN to HSE06 in the 96-site cell, where both relaxed the forms and the bands. HSE06 had no search of its own. The barrier has no spin polarisation. Single points at 420 eV, with the searches' k-points, then tested the lowest form and the highest saddle against r²SCAN's triplet and, if that lay under 2.5 eV above, against a start with opposite spins. Warnings about magnetism can come from those. A charged cell has a uniform background, and no correction, which would nearly cancel in a barrier. There is no zero-point, thermal, spin–orbit or added dispersion term.", "known_errors": "Against measured barriers of interstitials, r²SCAN missed 13 in covalent semiconductors, mostly silicon, by 0.11 eV on average (at worst 0.75 too low); 5 of H, Li and He in TiO₂, SnO₂ and In₂O₃ by 0.42 eV on average (at worst 1.15 too low); and 10 loosely measured ones, most in nitrides, by 0.43 eV on average (at worst 1.15 too low). HSE06 did about as well. None was of a halogen or in HfO₂, ZrO₂ or Al₂O₃, and a measured barrier can include trapping or be along a harder direction. The search can miss a lower form or path. A second one, with other random starts and twice the effort, moved 3 of 97 barriers by over 0.1 eV. VASP, on the same structures, came within 0.02 eV of 18 r²SCAN barriers of closed-shell defects in hosts with a gap, on average, and 0.11 at worst.", "doubts": ["Some of these results are doubtful; see the notes after them."], "migration_barrier_eV": {"r2SCAN": 1.39, "HSE06": 1.36}, "r2SCAN_barrier_is_for_travel": "within the (0 0 1) plane", "directions": {"about": "These are r²SCAN's as relaxed, and those by extent count from form A. Directions and planes are in the conventional cell, and stand for their equivalents, which together may span more dimensions than one path does. All but the lowest had a lighter search, and so are upper bounds.", "r2SCAN_barriers_by_extent_of_travel_eV": {"within the (0 0 1) plane": 1.39}}, "path": {"about": "Structures and energies here are r²SCAN's as relaxed, before the final single points, and energies count from form A. A letter stands for all of a form's copies by symmetry, and a hop may be taken either way. Up to five of the lowest forms are listed, with those on the path. Other atoms than those named may lie well off their sites.", "forms": {"A": {"r2SCAN_energy_eV": 0.0, "is": "C 0.8 Å from a site of F, with a displaced O atom 1.3 Å from it, and a host atom on another element's site. Nearest to the guest are 3 O at 1.26 to 1.29 Å."}, "B": {"r2SCAN_energy_eV": 0.04, "is": "C 0.9 Å from a site of O. Nearest to the guest are 3 O at 1.27 to 1.29 Å."}, "C": {"r2SCAN_energy_eV": 0.66, "is": "C between the sites. Nearest to the guest are 3 O at 1.24 to 1.30 Å."}, "D": {"r2SCAN_energy_eV": 0.87, "is": "C between the sites. Nearest to the guest are 4 O at 1.38 to 1.43 Å."}, "E": {"r2SCAN_energy_eV": 0.89, "is": "C 0.7 Å from a site of O. Nearest to the guest are 4 O at 1.34 to 1.42 Å."}}, "hops": [{"hop": 1, "between": ["B", "D"], "largest_moves": "O by 1.2 Å and C by 0.8 Å", "r2SCAN_energies_along_it_eV": [0.04, 0.09, 0.36, 0.92, 1.39, 0.94, 0.87], "is_the_highest": true}, {"hop": 2, "between": ["B", "E"], "largest_moves": "O by 0.9 Å and C by 0.6 Å", "r2SCAN_energies_along_it_eV": [0.04, 0.09, 0.56, 1.07, 0.89]}], "a_sequence_of_hops_that_repeats": [1, 1, 2, 2], "at_the_highest_saddle": "Nearest to the guest are 3 O at 1.32 to 1.34 Å and 1 O at 1.92 Å.", "r2SCAN_top_of_the_lowest_path_found_that_passes_through_A_as_relaxed_eV": 2.31}, "r2SCAN_as_relaxed_by_sites_in_the_supercell_eV": {"96": 1.63, "288": 1.39, "96, for the larger cell's form and saddle": 1.64}, "structures": {"about": "The cells are the host's r²SCAN ones. The atoms are those within 4.5 Å of the guest, in Å from it, as r²SCAN relaxed them. The saddle needn't lie beside the lowest form.", "space_group": "R-3m (166)", "conventional_cell_ang": [[3.796, 0.0, 0.0], [-1.898, 3.288, 0.0], [0.0, 0.0, 18.905]], "supercell_ang": [[15.185, 0.0, 0.0], [7.593, 13.151, 0.0], [0.0, 0.0, 18.905]], "lowest_form": ["C 0.00 0.00 0.00", "O -0.82 -0.47 0.83", "O 0.98 -0.73 -0.43", "O -0.14 1.21 -0.43", "Y 2.15 1.24 -0.33", "F 1.60 0.92 1.92", "Y -0.35 -2.64 -0.25", "Y -2.46 1.02 -0.25", "F -2.26 -1.30 -0.96", "O 1.73 1.00 -2.52", "Y -0.26 -0.15 3.23", "F -0.19 -2.55 2.08", "F -2.31 1.11 2.08", "O -2.09 0.96 -2.48", "O -0.21 -2.29 -2.48", "F 3.54 -0.21 0.52", "F 1.59 3.17 0.52", "F 1.68 -3.26 0.41", "F -1.98 3.09 0.41", "Y 1.63 -1.20 -3.31", "Y -0.22 2.01 -3.31", "F -4.05 -0.23 0.64", "F -2.22 -3.40 0.64", "Y -2.16 -1.25 -3.28", "F -0.25 -0.15 -4.19", "O -0.25 2.02 3.69", "O 1.63 -1.23 3.70", "O -2.14 -1.23 3.68", "Y -0.24 4.45 -0.26", "Y 3.74 -2.43 -0.26"], "highest_saddle": ["C 0.00 0.00 0.00", "O 1.14 0.29 0.59", "O 0.19 -0.74 -1.09", "O -1.05 -0.35 0.75", "O -0.92 1.60 -0.54", "Y -1.86 -0.04 -1.68", "Y 0.41 -1.30 2.12", "Y 2.39 0.17 -1.54", "F 0.64 1.31 -2.58", "F 0.27 1.03 2.77", "Y -1.42 2.32 1.63", "O 0.42 -3.13 0.99", "O 2.40 2.23 -0.69", "O 0.39 3.39 0.98", "F -1.56 -2.17 -2.37", "Y 0.37 -3.31 -1.33", "Y 0.49 3.31 -1.33", "Y 2.27 2.40 1.56", "O -3.48 -1.03 -0.72", "F -1.56 -2.08 2.68", "F 2.20 -2.07 -2.23", "F -3.13 0.97 2.32", "Y -3.52 -1.14 1.56", "F 2.42 -1.99 2.57", "F -1.53 0.08 -3.82", "O 4.06 -0.95 -0.59", "F 3.53 0.73 2.19", "F -3.41 1.31 -2.36", "F 0.42 -1.13 4.23", "F 2.38 -0.01 -3.78"]}, "notes_on_the_results": {"doubts": ["In r²SCAN a form with the displaced host atom further from the guest, or the host further rearranged, lies up to 0.2 eV below the lowest compact form. It isn't the zero here, so the barrier may be too low by that much, or the defect may break up before it travels.", "In r²SCAN the search met a form with two or more host atoms on other elements' sites, 1.8 eV under the path's top. It doesn't follow such forms, and a path through them could be lower."]}, "warnings_in_any_run_including_those_set_aside": {"cutoff_below_recommended": "The cutoff of 420 eV is below the recommended 500 eV.", "changed_orbitals": "An atom's p, d or f electrons moved to other orbitals or atoms between two SCF runs.", "neb_end_point": "The first end point is at least 0.845 eV higher than another geometry on the same side of the energy maximum, so the barrier from this end point is underestimated."}, "run_times": ["a first look at one charge, with several r²SCAN relaxations side by side, in our DFT code (97 atoms): 636 s on 16 vCPUs (AMD EPYC).", "a stretch of the search, which is many r²SCAN relaxations and elastic bands, in our DFT code, 7 runs (97 to 289 atoms): 1,716 to 7,525 s each on 16 vCPUs (AMD EPYC).", "r²SCAN single point, in our DFT code, 2 runs (97 atoms): 26 to 40 s each on 16 vCPUs (AMD EPYC).", "r²SCAN single point, at the higher cutoff and on the finer mesh, in our DFT code, 3 runs (289 atoms): 100 to 118 s each on 16 vCPUs (AMD EPYC).", "relaxations in r²SCAN and then in HSE06, in our DFT code, 2 runs (97 atoms): 88 to 109 s each on 16 vCPUs (AMD EPYC).", "elastic bands in r²SCAN and then in HSE06, with their ends' relaxations, in our DFT code (97 atoms): 389 s on 16 vCPUs (AMD EPYC).", "HSE06 single point, in our DFT code (97 atoms): 75 s on 16 vCPUs (AMD EPYC).", "r²SCAN single points that test a closed shell against spin-polarised states, in our DFT code, 3 runs (97 to 289 atoms): 81 to 303 s each on 16 vCPUs (AMD EPYC)."]}